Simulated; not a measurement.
{"formula": "Cs3KAu2As2", "space_group": "Pm", "property": "Bader charges", "method": {"name": "r²SCAN+rVV10, with Bader's analysis of the density", "program": "our DFT code", "known_error": "In our tests on over 100 crystals, our DFT code's and VASP's mean charges of an element differed by 0.01 e in the median, and by about 0.3 e at most, in perchlorates, where our DFT code's match a calculation with all the electrons."}, "notes": ["A Bader charge is not an oxidation state: in a salt it's usually smaller, and in an alloy it also counts how the atoms share the space.", "Our own script averages the atoms' charges, and gives any maximum of the density on a bond between two like atoms of a non-metal or metalloid to those atoms.", "The values leave out spin–orbit coupling."], "caution": "The crystal's structure or ground state is in some doubt; see the notes after the results.", "structure": {"cell": {"a": 6.416, "b": 6.513, "c": 6.89, "beta": 108.83}, "sites": [["Cs", "1a", 0, 0, 0], ["Cs", "1a", 0.3582, 0, 0.6701], ["Cs", "1b", 0.082, 0.5, 0.3337], ["K", "1b", 0.732, 0.5, 0.6516], ["Au", "2c", 0.5403, 0.2486, 0.1758], ["As", "1a", 0.7748, 0, 0.4285], ["As", "1b", 0.3318, 0.5, 0.9102]], "relaxed_in": "r²SCAN+rVV10", "starting_structure": "a calculated one from the Open Quantum Materials Database"}, "values": {"mean_charges_e": {"Cs": 0.7, "K": 0.77, "Au": -0.55, "As": -0.89}, "mean_basin_volumes_Å3": {"Cs": 37.0, "K": 23.9, "Au": 31.7, "As": 37.1}}, "ground_state": {"method": "r²SCAN+rVV10", "program": "our DFT code", "energy_above_hull_meV_per_atom": 14, "magnetic_order": "none"}, "notes_on_the_results": {"notes": ["The remaining notes are on the crystal's structure and ground state.", "At its size, the gap in r²SCAN+rVV10 is typically 20 to 40% too narrow, by our tests, and can be under half the real one."]}, "run_times": {"this_property": ["Our DFT code, r²SCAN+rVV10 single point with Bader charges (8 atoms, 150 k-points): 73 s on 4 vCPUs (Intel Xeon)."]}}